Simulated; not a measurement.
{"formula": "Tl3Ba2PaS6", "space_group": "C2/m", "property": "relaxed structure and formation energy", "method": {"name": "r²SCAN+rVV10", "program": "dft", "known_error": "On compounds of Pa to Cm in our tests, with or without rVV10, it missed over 50 measured formation enthalpies by 0.07 to 0.08 eV per atom and 147 volumes by 2.2% on average. Its competing phases and elements may have used any of our builds. Put on one zero, their energies agreed within 0.13 meV per atom in nine of ten, but about one magnetic run in fifty ended in another state."}, "notes": ["A learned potential took the relaxation's first steps, and DFT finished it. No distortion of lower symmetry was looked for, except any that an order of spins or orbitals brings, so the crystal may be unstable against one.", "The values with spin–orbit coupling rest on a further run, with no atom moved. All the others leave it out. With Pa to Cm we haven't tested the coupling's effect on the formation energy against measurement, and it can differ much between functionals and between programs.", "The hull is built from a list of measured and predicted phases of these elements, in the same method. Most of those were relaxed by a learned potential and then loosely by DFT, which in a few left the potential's cell as it was.", "In our tests the cohesive energies of Th to Cm missed by up to 1 eV per atom.", "Without spin–orbit coupling, which lowers free atoms of Tl, Pb, Bi and Po, the cohesive energy is too high.", "A label such as Tl1 counts that element's sites, in the structure's order.", "Our list of phases has no other structure of this formula, so none was compared.", "Few compounds of Pa have been made, so a missing competing phase is likelier than usual.", "Protactinium has no stable isotope, so this crystal is radioactive.", "The gap in r²SCAN+rVV10 is typically 20 to 30% too narrow, by our tests.", "With spin–orbit coupling a gap in r²SCAN+rVV10 is usually too narrow, so it needn't be nearer the real one than the gap without."], "structure": {"cell": {"a": 7.651, "b": 13.155, "c": 7.567, "beta": 109.02}, "sites": [["Tl", "2a", 0, 0, 0], ["Tl", "4g", 0, 0.3357, 0], ["Ba", "4h", 0, 0.1664, 0.5], ["Pa", "2d", 0, 0.5, 0.5], ["S", "4i", 0.2868, 0, 0.7236], ["S", "8j", 0.2132, 0.3576, 0.7091]], "relaxed_in": "r²SCAN+rVV10", "before_relaxation": {"source": "a calculated one from the Alexandria database", "space_group": "C2/m", "cell": {"a": 7.708, "b": 13.335, "c": 7.732, "beta": 108.92}, "sites": [["Tl", "2a", 0, 0, 0], ["Tl", "4g", 0, 0.3416, 0], ["Ba", "4h", 0, 0.1673, 0.5], ["Pa", "2d", 0, 0.5, 0.5], ["S", "4i", 0.2853, 0, 0.7175], ["S", "8j", 0.2114, 0.3588, 0.7062]]}}, "values": {"formation_energy_eV_per_atom": -1.561, "energy_above_hull_meV_per_atom": 0, "cohesive_energy_eV_per_atom": 4.63, "band_gap_eV": 1.9, "gap_is_direct": false, "least_direct_gap_eV": 1.96, "density_g_per_cm3": 6.05, "volume_Å3_per_atom": 30.0, "magnetic_order": "none", "formation_energy_with_spin_orbit_eV_per_atom": -1.53, "band_gap_with_spin_orbit_eV": 1.78, "least_direct_gap_with_spin_orbit_eV": 1.8, "dimensions_of_bonding": 3, "is_polar": false, "nearest_neighbours_Å": {"Pa–S": 2.64, "Tl–S": 3.08, "Ba–S": 3.11}, "neighbours": {"Tl1": "6 S (4 at 3.17 and 2 at 3.49 Å)", "Tl2": "6 S (2 at 3.08, 2 at 3.15 and 2 at 3.60 Å)", "Ba": "6 S (2 at 3.11, 2 at 3.13 and 2 at 3.17 Å) [BaS₆ octahedron, angles 73 to 99°]", "Pa": "6 S (4 at 2.64 and 2 at 2.71 Å) [PaS₆ octahedron]", "S1": "1 Pa at 2.71 Å, 3 Tl (2 at 3.08 and 1 at 3.49 Å) and 2 Ba at 3.17 Å", "S2": "1 Pa at 2.64 Å, 2 Ba at 3.11 and 3.13 Å and 3 Tl (1 at 3.15, 1 at 3.17 and 1 at 3.60 Å)"}, "lowest_mixture_of_other_formulas": [{"formula": "Ba5Pa3S12", "space_group": "P-62m", "share_of_atoms": 0.556, "formation_energy_eV_per_atom": -2.245, "structure_is_by_analogy": true}, {"formula": "Tl2S", "space_group": "P3", "share_of_atoms": 0.354, "formation_energy_eV_per_atom": -0.418, "structure_is_from": "the Materials Project"}, {"formula": "Tl2Ba2S5", "space_group": "Pbca", "share_of_atoms": 0.062, "formation_energy_eV_per_atom": -1.279, "structure_is_by_analogy": true}, {"formula": "BaS", "space_group": "Fm-3m", "share_of_atoms": 0.028, "formation_energy_eV_per_atom": -2.448, "structure_is_from": "the Materials Project"}], "energy_above_that_mixture_meV_per_atom": -18}, "notes_on_the_results": {"notes": ["Through its 6 S, each Tl shares edges with 6 Tl, 4 Ba and 2 Pa, and corners with 4 Ba and 2 Pa. Through its 6 S, Ba shares edges with 6 Tl, 3 Ba and 3 Pa, and corners with 6 Tl. Through its 6 S, Pa shares edges with 6 Tl and 6 Ba, and corners with 6 Tl.", "The formation energy is relative to hcp Tl, bcc Ba, tetragonal Pa and orthorhombic S₈.", "The relaxed crystal is itself among the listed phases, one from Alexandria.", "No moments survive from a start with parallel spins.", "The band gap is indirect, from the zone-boundary point k = (0, 0, 0.5) to the zone-boundary point k = (0.5, 0.5, −0.5). The least direct gap lies at the zone-boundary point k = (0.5, 0.5, 0). Here k is in the reciprocal axes of the conventional cell."]}, "run_times": {"relaxation_and_ground_state": ["The learned potential PET-MAD, first guess at the structure, which DFT may not use (12 atoms): 12 s on 4 vCPUs (AMD EPYC).", "r²SCAN+rVV10 single point, 2 runs (12 atoms, 3×3×3 k-mesh): 14 s and 29 s (spin-polarised) on 4 vCPUs (Intel Xeon).", "r²SCAN+rVV10 relaxation, 2 runs (12 atoms): 10 s (5×5×5 k-mesh, 2 steps) and 36 s (3×3×3 k-mesh, 8 steps) on 16 vCPUs.", "r²SCAN+rVV10 single point with band energies, 2 runs (12 atoms, 3×3×3 k-mesh): 11 s (bands at 62 k-points) and 13 s (bands at 73 k-points) on 16 vCPUs (Intel Xeon).", "r²SCAN+rVV10+SOC single point with band energies, 2 runs (12 atoms, 3×3×3 k-mesh): 11 s (bands at 10 k-points) and 12 s (with a search for the band edges over many further k-points) on 16 vCPUs.", "Together these used 28 vCPU-minutes."]}}